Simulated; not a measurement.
{"formula": "Al2CO", "space_group": "I-42d", "property": "effective masses", "method": {"name": "r²SCAN without spin–orbit coupling or phonons, as the bare bands' conductivity masses, averaged over each edge's carriers at 300 K", "program": "The DFT code and BoltzTraP2 26.3.1", "known_error": "In our tests against HSE06 with spin–orbit coupling, r²SCAN's mean masses were 8% off for the electrons of 12 semiconductors and 13% off for the holes of nine, which were mostly too light."}, "notes": ["A carrier's mass is the harmonic mean over directions.", "The distance to the next band is the least at one k-point, among the states within 0.1 eV of the edge.", "Coordinates of k are in the reciprocal axes of the conventional cell.", "The remaining notes are on the crystal's structure and ground state.", "The gap in r²SCAN is typically 20 to 30% too narrow, by our tests."], "values": {"electron_mass_mₑ": 0.39, "electron_masses_by_direction_mₑ": {"in the ab plane": 0.38, "along c": 0.41}, "electron_density_of_states_mass_mₑ": 0.61, "effective_density_of_conduction_states_at_300_K_per_cm3": 1.2e+19, "conduction_bottom_at": "near k = (0, 0, 0.89)", "distance_to_the_next_conduction_band_eV": 0.0, "hole_mass_mₑ": 1.5, "hole_masses_by_direction_mₑ": {"in the ab plane": 1.8, "along c": 1.1}, "hole_density_of_states_mass_mₑ": 3.8, "effective_density_of_valence_states_at_300_K_per_cm3": 1.9e+20, "valence_top_at": "near k = (0.33, 0.33, 0)", "distance_to_the_next_valence_band_eV": 0.0}, "structure": {"cell": {"a": 4.413, "c": 9.179}, "sites": [["Al", "8d", 0.2392, 0.25, 0.125], ["C", "4a", 0, 0, 0], ["O", "4b", 0, 0, 0.5]], "relaxed_in": "r²SCAN", "starting_structure": "a calculated one from the Alexandria database"}, "ground_state": {"method": "r²SCAN", "program": "dft", "energy_above_hull_meV_per_atom": 102, "magnetic_order": "none"}, "notes_on_the_results": {"notes": ["The remaining notes are on the crystal's structure and ground state.", "Another structure of this formula, one from the Materials Project in space group Pna2_1, lies 20 meV per atom below the crystal."]}, "run_times": {"this_property": ["r²SCAN single point with band energies, 7 runs (8 atoms, 5×5×5 k-mesh): from 5 s (bands at 1 k-point) to 13 s (bands at 320 k-points) on 4 vCPUs (AMD EPYC), summing to 66 s.", "BoltzTraP2, band interpolation and Boltzmann transport (8 atoms, 4 bands, 641 irreducible k-points): 51 s on 4 vCPUs (AMD EPYC).", "Together these used 7.8 vCPU-minutes."]}}